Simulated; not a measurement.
{"formula": "Ti2MoFe", "space_group": "Pmma", "property": "plasma frequency and Fermi velocity", "method": {"name": "r²SCAN", "program": "The DFT code and BoltzTraP2 26.3.1", "known_error": "In our tests on 28 metals, its plasma frequencies missed the measured ones by 13% in the median and were mostly too high, most of all in the magnets Fe and FeSn, at 1.7 and 2.6 times the measured."}, "notes": ["BoltzTraP2 interpolated the bands from 1104 irreducible k-points. The sums over the Fermi surface are at 300 K, without spin–orbit coupling. The plasma frequency is Drude's, unscreened. All electrons are taken to have one mean free path λ, which isn't calculated. Correlations that make electrons heavier are left out.", "These are the figures of the magnetic order that is given, and can change much with that order.", "The remaining notes are on the crystal's structure and ground state.", "r²SCAN puts the magnetic metals Cr, Fe and Co too low in energy beside many of their compounds, so one that has been made can seem unstable, most of all where that element is among its competing phases.", "r²SCAN can give a metal moments that are too large, or that the real one lacks, and can choose the wrong order."], "structure": {"cell": {"a": 4.302, "b": 3.092, "c": 8.805}, "sites": [["Ti", "2e", 0.25, 0, 0.1148], ["Ti", "2e", 0.25, 0, 0.6344], ["Mo", "2f", 0.25, 0.5, 0.3707], ["Fe", "2f", 0.25, 0.5, 0.8813]], "relaxed_in": "r²SCAN", "starting_structure": "a calculated one from the Alexandria database"}, "values": {"plasma_frequency_eV": 4.25, "rms_fermi_velocity_1e5_m_per_s": 3.24, "resistivity_times_mean_free_path_1e-16_ohm_m2": 9.98, "lowest_plasma_frequency_eV": 1.65, "highest_plasma_frequency_eV": 5.96, "resistivity_times_mean_free_path_along_best_axis_1e-16_ohm_m2": 5.31, "resistivity_times_mean_free_path_along_worst_axis_1e-16_ohm_m2": 47.3}, "ground_state": {"method": "r²SCAN", "program": "dft", "energy_above_hull_meV_per_atom": 86, "magnetic_order": "antiferromagnetic"}, "notes_on_the_results": {"notes": ["The plasma frequency is 5.96 eV along b, 4.00 along a and 1.65 along c, with a root mean square of 4.25. On their own k-mesh, these sums have 0.97 states per eV and atom at the Fermi level.", "The resistivity times λ is 5.31 × 10⁻¹⁶ Ω m² along b, 11.0 along a and 47.3 along c, with a harmonic mean of 9.98."]}, "run_times": {"this_property": ["r²SCAN single point with band energies, 10 runs (16 atoms, 352 k-points, spin-polarised): from 15 s (bands at 72 k-points) to 82 s (bands at 368 k-points) on 16 vCPUs, summing to 7.9 min.", "BoltzTraP2, band interpolation and Boltzmann transport, 4 runs (16 atoms, 36 bands): from 6 s (72 irreducible k-points) to 15 s (1,104 irreducible k-points) on 4 vCPUs (AMD EPYC), summing to 37 s.", "Together these used 2.1 vCPU-hours."]}}